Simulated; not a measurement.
{"reaction": "[Al(H₂O)₆]³⁺ + Cl⁻ ⇌ [AlCl(H₂O)₅]²⁺ + H₂O", "what": "Binding of Cl⁻, to give Al(III) with 1 × chloride, at a net charge of +2", "ligand": {"name": "chloride", "as_a_neutral_molecule": "HCl", "SMILES_without_its_movable_protons,_and_with_its_donors_numbered": "[Cl-:1]"}, "about": "An equilibrium in water at 25 °C and infinite dilution, of the sort that decides what wet etches, cleans and polishes dissolve and keep in solution. A complex here has one central atom, and is given in its lowest form found, with whatever number of bound waters that has. Ions and ligands are crossed to fill series, so many of these species would really precipitate, polymerise or react further, or form too slowly to be seen, and none of that is considered.", "series": ["Binding of Cl⁻, to give M(III) with 1 × chloride, at a net charge of +2", "Binding of L, with a charge of −1, to give Al(III) with 1 × L, at a net charge of +2", "Binding of Cl⁻, to give Al(III) with n × chloride, at a net charge of +3 − n"], "method": {"solvent": "There are two models of the water, both inside a continuum. The fuller one gives each solute 12 explicit outer waters, beyond any that are bound to its centre. The other has no outer waters. The continuum has no hydrogen bonds, and hydrates small or highly charged ions too weakly, so without outer waters a reaction that neutralises charge is often too favourable by many powers of ten.", "structures": "The learned potential OrbMol-v2, with a cheap continuum and corrections from DFT, searched the number of bound waters, the donors, the protons' places, the shape and the conformation. The lowest forms were then relaxed in B3LYP-D4 by PySCF, in C-PCM water with SMD's radii, with def2-SVP on H to F, def2-TZVP on heavier atoms (less the main groups' f functions), and diffuse functions on N, chalcogens and halogens. They were ranked by their free energy in ωB97M-V, the main method, less 8 kJ/mol for each bound water, which is our estimate of its gain from outer waters. The lowest was given outer waters, as were any close second and any likely form with one or two more bound waters, which may last only among outer ones. The lowest of those was then taken, by that method and the potential's vibrations, or by DFT's own where those were in doubt. It's used in every method. The model with no outer waters uses the form from which that cluster was begun, which needn't be its own lowest. Except under its clusters, a species is described below as it is with no outer waters.", "outer_waters": "The learned potential searched about 250 arrangements of the outer waters on that form, and B3LYP-D4 relaxed the whole of the likeliest cluster in which the solute keeps its protons and ligands. Its vibrations are from one-sided differences of DFT's forces, less the potential's estimate of their anharmonic error. A solute X has the chemical potential of X(H₂O)₁₂, less that of (H₂O)₁₂ at a twelfth of the liquid's concentration. One minimum so stands for the liquid's many arrangements. Bound waters may come off as it relaxes, which leaves more than 12 outer ones, and those further ones are subtracted at water's own chemical potential. The solute's conformation isn't searched again among the waters, so it may keep an inner hydrogen bond that they would really open. A free ligand, or an ion with only water's ligands, usually has the mean of two or three independent searches. Any CCSD(T) value with outer waters is ωB97M-V's, plus what CCSD(T) changes in the reaction without them, in which each proton is for this counted as H₃O⁺ less H₂O. There is none if a species has another form among the waters.", "free_energies": "All methods share the terms for nuclear motion: a rigid rotor with B3LYP-D4's unscaled harmonic vibrations, from differences of its forces, with Grimme's free-rotor entropy for modes under about 100 cm⁻¹. Small imaginary wavenumbers, which waters' nearly free turns often give, count as real. The terms include the spin's multiplicity and the symmetry number, which for a complex and its clusters is that of its donors on the nearest ideal polyhedron, halved if it's chiral and its ligand isn't. A linear complex has the whole molecule's, if that is larger. Other forms, conformers and orbital degeneracy aren't counted. Solutes are at 1 mol/L, and water is the pure liquid.", "energies": "Final energies are single points by PySCF, in the def2-TZVPD basis with density fitting, in SMD's continuum of water at 25 °C, with SMD18's radii for Br and I and at least 2 Å for each metal. Elements past Kr have def2's scalar-relativistic core potentials, and there is no other relativity, no spin–orbit coupling and no counterpoise correction. The second continuum is C-PCM, with 1.2 times the van der Waals radii (1.32 Å for H, and at least 2.4 Å for metals) and no surface tensions. The values in a vacuum are on the same structures. There most ions with two or more negative charges don't bind their last electrons, which only the basis holds in. CCSD(T) is a composite estimate of its basis limit in a vacuum, with ωB97M-V's solvation energy added: Hartree–Fock in quadruple zeta, MP2's correlation extrapolated from triple and quadruple zeta (both by PySCF), and Psi4's DLPNO-CCSD(T) less its local MP2 in triple zeta, with its normal cut-offs, but for a tight one on pairs and looser ones on triples. The bases are jun-cc-pV(n+d)Z for H, B to F and Al to Cl, cc-pwCVnZ for the d block, and aug-cc-pwCVnZ less its highest diffuse shell for the heavier p block, with core potentials from Cu on. The d block's outer cores and the heavier p block's d shells are correlated, and other cores are frozen. On 14 small reactions of ours, the local approximation was 0.014 eV (0.6% of their mean size) from canonical CCSD(T) on average, and at most 0.04 eV (3%), and bound every complex a little too weakly.", "water": "With outer waters, a water molecule's chemical potential is the step from (H₂O)₁₂ to (H₂O)₁₃, by the means of about 16 searches of each. Without them, it's that of one molecule in the continuum, at 55.34 mol/L.", "properties": "Charges, spins and Wiberg's bond orders are of ωB97M-V's orbitals in SMD, in intrinsic atomic orbitals that are built on the free atoms' Hartree–Fock orbitals. The frontier levels are that calculation's too, where the lowest empty one is often a diffuse state, and the dipole is about the centre of mass.", "tests": "Of 464 species that were searched again with twice the starts, 13 came out over 14 kJ/mol lower with outer waters, which is 2.5 powers of ten in a constant, and 13 as much higher. The largest fall was 25 kJ/mol. Of 925 searches of outer waters on ions that had several, 1 ended over 25 kJ/mol above their middle one, or the lower of two. Such a stray is left out, but wouldn't be noticed in a complex with a ligand, which nearly always has only one. In 189 reactions with no outer waters, ωB97M-V/def2-QZVPPD was 2.9 kJ/mol from the main method on average (4.2% of their free energies' mean size). In 189 reactions with no outer waters, ωB97M-V by Psi4 was 0.9 kJ/mol from the main method on average (1.3% of their free energies' mean size).", "runs": "The runs below include those on rival forms, whose warnings needn't apply to the forms that are used."}, "results": [{"model": "with 12 outer waters", "equation": "[Al(H₂O)₆]³⁺ + Cl⁻ ⇌ [AlCl(H₂O)₅]²⁺ + H₂O", "known_error": "Against 553 binding constants that were measured, or follow from measured constants, ωB97M-V's values with 12 outer waters were 2.5 powers of ten off on average (50% of their mean size), with a mean error of +1.8. The other methods' average misses were: PBE0-D3(BJ) 3.3, r²SCAN-D4 2.9, CCSD(T) 2.5 (on 131). Between like-charged cases that differ only in the ion or the ligand, the 2741 changes were off by 67% of their measured mean size, and 92% of the 1754 of a power of ten or more had the right sign. Within one oxidation state, the 2708 changes were off by 67% of their measured mean size, and 92% of the 1736 of a power of ten or more had the right sign. The check of ωB97M-V, whose marks were 2 powers of ten, 50% and 85%, was missed. For the 270 with a ligand that we class, like this one, as binding by one donor, the mean error was +0.3, with a standard deviation of 1.9. For the 51 with this case's charges, the mean error was +0.3, with a standard deviation of 2.1. For the 10 with this ion, the mean error was +3.8, with a standard deviation of 4.7. For the 39 with this ligand, the mean error was −1.0, with a standard deviation of 2.0.", "scatter": "Independent searches of one solute's outer waters scatter by about 6 kJ/mol, which here is a standard deviation of about 1.3 in the value.", "log₁₀ K of binding": {"ωB97M-V": -4.2, "PBE0-D3(BJ)": -4.3, "r²SCAN-D4": -5.3, "CCSD(T)": -3.2}, "agreement": "The 4 methods agree in sign, and span 2.1, or 50% of ωB97M-V's value. They share the structures and the model of the water, whose errors aren't in that spread."}, {"model": "with no outer waters", "equation": "[Al(H₂O)₆]³⁺ + Cl⁻ ⇌ [AlCl(H₂O)₅]²⁺ + H₂O", "known_error": "Against 553 binding constants that were measured, or follow from measured constants, ωB97M-V's values with no outer waters were 9.3 powers of ten off on average (185% of their mean size), with a mean error of +9.3. The other methods' average misses were: PBE0-D3(BJ) 10.0, r²SCAN-D4 10.1, LC-ωPBE-D3(BJ) 10.4, CCSD(T) 9.1 (on 188). Between like-charged cases that differ only in the ion or the ligand, the 2741 changes were off by 121% of their measured mean size, and 93% of the 1754 of a power of ten or more had the right sign. Within one oxidation state, the 2708 changes were off by 120% of their measured mean size, and 93% of the 1736 of a power of ten or more had the right sign. The check of ωB97M-V, whose marks were 2 powers of ten, 50% and 85%, was missed. For the 270 with a ligand that we class, like this one, as binding by one donor, the mean error was +6.9, with a standard deviation of 5.1. For the 51 with this case's charges, the mean error was +10.5, with a standard deviation of 5.4. For the 10 with this ion, the mean error was +20.4, with a standard deviation of 11.9. For the 39 with this ligand, the mean error was +8.3, with a standard deviation of 4.2.", "log₁₀ K of binding": {"ωB97M-V": 7.0, "PBE0-D3(BJ)": 7.7, "r²SCAN-D4": 7.1, "LC-ωPBE-D3(BJ)": 8.1, "CCSD(T)": 8.0}, "agreement": "The 5 methods agree in sign, and span 1.1, or 16% of ωB97M-V's value. They share the structures and the model of the water, whose errors aren't in that spread.", "in_another_continuum": {"ωB97M-V in C-PCM": 8.6}}], "free_energy's_parts_kJ_per_mol": {"ωB97M-V energy in a vacuum": -1252.4, "ωB97M-V SMD solvation": 1221.4, "B3LYP-D4 nuclear motion, with spin and symmetry": -8.9, "total with no outer waters": -39.9, "ωB97M-V change to the model with outer waters": 63.8, "total with 12 outer waters": 24.0}, "species": [{"species": "[Al(H₂O)₆]³⁺", "spin": "singlet", "coordination_number": 6, "shape": "octahedral", "bonds_to_the_centre": [{"donor": "H₂O", "B3LYP-D4_lengths_Å": [1.901, 1.901, 1.902, 1.902, 1.902, 1.903], "ωB97M-V_bond_orders": [0.38, 0.38, 0.38, 0.38, 0.37, 0.38]}], "ωB97M-V_charges_e": {"Al": 1.6, "H₂O, on average": 0.23}, "most_positive_proton": {"on": "O", "ωB97M-V_charge_e": 0.462, "B3LYP-D4_bond_length_Å": 0.973}, "ωB97M-V_levels_eV": {"highest filled": -13.354, "lowest empty": 0.156}, "ωB97M-V_dipole_D": 2.11, "ωB97M-V_SMD_solvation_energy_kJ_per_mol": -1971.8, "CCSD_T1_diagnostic": 0.008, "B3LYP-D4_zero_point_energy_kJ_per_mol": 400.5, "B3LYP-D4_symmetric_stretch_of_the_bonds_to_the_centre_cm⁻¹": 475, "symmetry_number": 24, "searched": {"relaxations by the learned potential": 264, "constitutions ranked by DFT": 7, "forms that DFT began to relax": 2}, "its_clusters_with_outer_waters": [{"hydrogen_bonds_given_to_the_outer_waters": 12, "hydrogen_bonds_taken_from_them": 1, "ωB97M-V_charge_on_them_e": 1.05, "B3LYP-D4_bonds_to_the_centre_Å": {"H₂O": [1.897, 1.899, 1.904, 1.906, 1.91, 1.936]}, "ωB97M-V_chemical_potential_less_that_with_no_outer_waters_kJ_per_mol": -100.9}, {"hydrogen_bonds_given_to_the_outer_waters": 12, "hydrogen_bonds_taken_from_them": 1, "ωB97M-V_charge_on_them_e": 1.06, "B3LYP-D4_bonds_to_the_centre_Å": {"H₂O": [1.897, 1.903, 1.908, 1.912, 1.913, 1.917]}, "ωB97M-V_chemical_potential_less_that_with_no_outer_waters_kJ_per_mol": -102.1}, {"hydrogen_bonds_given_to_the_outer_waters": 12, "hydrogen_bonds_taken_from_them": 1, "ωB97M-V_charge_on_them_e": 1.04, "B3LYP-D4_bonds_to_the_centre_Å": {"H₂O": [1.903, 1.906, 1.907, 1.907, 1.916, 1.925]}, "ωB97M-V_chemical_potential_less_that_with_no_outer_waters_kJ_per_mol": -100.4}]}, {"species": "Cl⁻", "spin": "singlet", "ωB97M-V_most_negative_donor's_charge_e": -1.0, "ωB97M-V_levels_eV": {"highest filled": -8.9, "lowest empty": 2.17}, "ωB97M-V_dipole_D": 0.0, "ωB97M-V_SMD_solvation_energy_kJ_per_mol": -269.7, "CCSD_T1_diagnostic": 0.0066, "B3LYP-D4_zero_point_energy_kJ_per_mol": 0.0, "symmetry_number": 1, "its_clusters_with_outer_waters": [{"hydrogen_bonds_given_to_the_outer_waters": 0, "hydrogen_bonds_taken_from_them": 4, "ωB97M-V_charge_on_them_e": -0.25, "ωB97M-V_chemical_potential_less_that_with_no_outer_waters_kJ_per_mol": -32.2}, {"hydrogen_bonds_given_to_the_outer_waters": 0, "hydrogen_bonds_taken_from_them": 4, "ωB97M-V_charge_on_them_e": -0.27, "ωB97M-V_chemical_potential_less_that_with_no_outer_waters_kJ_per_mol": -30.5}, {"hydrogen_bonds_given_to_the_outer_waters": 0, "hydrogen_bonds_taken_from_them": 4, "ωB97M-V_charge_on_them_e": -0.26, "ωB97M-V_chemical_potential_less_that_with_no_outer_waters_kJ_per_mol": -31.9}]}, {"species": "[AlCl(H₂O)₅]²⁺", "spin": "singlet", "coordination_number": 6, "shape": "octahedral", "opposite_each_other": ["Cl and H₂O", "H₂O and H₂O", "H₂O and H₂O"], "bonds_to_the_centre": [{"donor": "Cl", "B3LYP-D4_lengths_Å": [2.239], "ωB97M-V_bond_orders": [0.71]}, {"donor": "H₂O", "B3LYP-D4_lengths_Å": [1.915, 1.915, 1.932, 1.935, 1.935], "ωB97M-V_bond_orders": [0.36, 0.37, 0.35, 0.35, 0.35]}], "ωB97M-V_charges_e": {"Al": 1.41, "Cl": -0.52, "H₂O, on average": 0.22}, "most_positive_proton": {"on": "O", "ωB97M-V_charge_e": 0.459, "B3LYP-D4_bond_length_Å": 0.973}, "ωB97M-V_levels_eV": {"highest filled": -10.682, "lowest empty": 0.241}, "ωB97M-V_dipole_D": 12.02, "ωB97M-V_SMD_solvation_energy_kJ_per_mol": -989.3, "CCSD_T1_diagnostic": 0.0082, "B3LYP-D4_zero_point_energy_kJ_per_mol": 337.8, "symmetry_number": 4, "searched": {"relaxations by the learned potential": 264, "constitutions ranked by DFT": 7, "forms that DFT began to relax": 6}, "B3LYP-D4_harmonic_wavenumbers_cm⁻¹": "111 140 146 167 181 200 202 220 226 233 250 253 263 269 290 295 309 322 352 406 413 462 484 527 531 693 697 730 732 771 1575 1582 1592 1593 1607 3724 3726 3728 3733 3739 3794 3798 3799 3801 3813", "B3LYP-D4_atoms_Å": "Al 0.000 0.000 0.000; Cl -0.968 -1.086 -1.702; O 0.824 -1.570 0.774; O 1.579 0.347 -1.027; O 0.805 0.945 1.480; O -1.535 -0.234 1.120; O -0.676 1.740 -0.509; H -0.370 2.152 -1.335; H 0.929 1.909 1.460; H -2.213 -0.905 0.928; H 1.543 -2.025 0.301; H 1.794 -0.155 -1.832; H -1.625 1.932 -0.423; H 1.529 0.555 1.998; H -1.476 -0.131 2.086; H 0.271 -2.256 1.186; H 2.415 0.621 -0.610", "its_clusters_with_outer_waters": [{"hydrogen_bonds_given_to_the_outer_waters": 10, "hydrogen_bonds_taken_from_them": 0, "ωB97M-V_charge_on_them_e": 0.88, "B3LYP-D4_bonds_to_the_centre_Å": {"Cl": [2.327], "H₂O": [1.901, 1.905, 1.913, 1.921, 1.921]}, "ωB97M-V_chemical_potential_less_that_with_no_outer_waters_kJ_per_mol": -77.9}], "the_first_cluster's_B3LYP-D4_atoms_Å": "Al 0.000 0.000 0.000; Cl -1.257 -1.078 -1.636; O 0.724 -1.646 0.653; O 1.461 0.215 -1.227; O 1.096 0.848 1.331; O -1.456 -0.151 1.212; O -0.639 1.709 -0.549; H -0.002 2.476 -0.655; H 1.050 1.813 1.578; H -2.137 -0.875 1.116; H 1.546 -2.035 0.252; H 1.547 -0.486 -1.935; H -1.463 2.064 -0.127; H 1.342 0.345 2.145; H -1.315 0.002 2.188; H 0.119 -2.397 0.928; H 2.361 0.276 -0.813; O 0.938 3.409 2.061; H 1.567 3.713 2.734; H 0.043 3.366 2.503; O -2.847 2.710 0.649; H -3.592 2.087 0.668; H -3.206 3.521 0.254; O 3.005 -2.524 -0.466; H 3.506 -3.256 -0.076; H 3.539 -1.710 -0.320; O 1.608 -0.444 3.657; H 2.294 -0.088 4.244; H 1.797 -1.394 3.584; O -1.491 3.003 3.103; H -2.031 2.915 2.289; H -1.369 2.082 3.421; O 3.947 0.067 -0.160; H 4.053 0.415 0.740; H 4.695 0.425 -0.666; O 0.961 3.812 -0.643; H 1.077 3.826 0.336; H 1.841 3.626 -1.005; O -5.249 -2.186 2.815; H -5.326 -1.362 3.322; H -5.136 -2.876 3.488; O -1.036 0.318 3.800; H -0.108 0.016 3.933; H -1.577 -0.169 4.441; O -3.207 -2.140 1.022; H -3.962 -2.158 1.665; H -3.593 -2.224 0.137; O 1.742 -1.876 -2.866; H 2.217 -2.346 -2.145; H 0.823 -2.187 -2.802; O -0.904 -3.597 1.360; H -0.806 -3.848 2.291; H -1.793 -3.172 1.296"}], "run_times": ["a search by a learned potential (OrbMol-v2, with a cheap continuum), with single points by B3LYP-D4 in C-PCM water in PySCF, 3 runs (3 to 22 atoms): 18 to 154 s each on 8 vCPUs (AMD EPYC).", "relaxation of the likeliest forms by B3LYP-D4 in C-PCM water, in PySCF, 2 runs (17 to 19 atoms): 181 to 441 s each on 8 vCPUs (AMD EPYC).", "a search by a learned potential (OrbMol-v2, with a cheap continuum), with single points and forces by B3LYP-D4 in C-PCM water in PySCF, 2 runs (20 to 22 atoms): 163 to 209 s each on 8 vCPUs (AMD EPYC).", "relaxation of the likeliest forms by B3LYP-D4 in C-PCM water, in PySCF (3 atoms): 17 s on 4 vCPUs (AMD EPYC).", "vibrations by B3LYP-D4 in C-PCM water, in PySCF (3 atoms): 5 s on 4 vCPUs (AMD EPYC).", "def2-TZVPD single points in PySCF, in four functionals in SMD water, and in ωB97M-V also in C-PCM and a vacuum, 6 runs (1 to 19 atoms): 9 to 434 s each on 4 vCPUs (AMD EPYC, Intel Xeon).", "vibrations by B3LYP-D4 in C-PCM water, in PySCF, 2 runs (17 to 19 atoms): 175 to 289 s each on 16 vCPUs (AMD EPYC, Intel Xeon).", "a search of outer waters by a learned potential (OrbMol-v2, with a cheap continuum), 7 runs (37 to 55 atoms): 419 to 1,161 s each on 32 vCPUs (AMD EPYC, Intel Xeon).", "relaxation with outer waters by B3LYP-D4 in C-PCM water, in PySCF, 7 runs (37 to 55 atoms): 310 to 1,426 s each on 16 vCPUs (AMD EPYC, Intel Xeon).", "vibrations with outer waters by B3LYP-D4 in C-PCM water, in PySCF, 11 runs (37 to 55 atoms): 642 to 2,334 s each on 32 vCPUs (AMD EPYC).", "def2-TZVPD single points in PySCF, in three functionals in SMD water, 4 runs (53 to 55 atoms): 827 to 2,255 s each on 16 vCPUs (AMD EPYC).", "single point by B3LYP-D4 in C-PCM water, in PySCF (1 atoms): 11 s on 4 vCPUs (AMD EPYC).", "def2-TZVPD single points in PySCF, in three functionals in SMD water, 3 runs (37 atoms): 535 to 639 s each on 8 vCPUs (AMD EPYC, Intel Xeon)."]}